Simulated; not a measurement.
{"formula": "ZnMoO4", "space_group": "P-1", "property": "the electronic and static permittivities, Born charges and optical vibrations at Γ", "method": {"name": "the dielectric response, starting from the crystal as relaxed in B3LYP", "program": "our DFT code", "run_in": "B3LYP", "as_run": ["Our DFT code calculated the response to a field and the vibrations at Γ by perturbation theory in B3LYP, for the relaxed crystal. The force constants come from a coarser k-mesh than usual, and are corrected by the change that r²SCAN shows between the two."], "by_quantity": ["birefringence: B3LYP, of the electrons alone, at long wavelengths; in size", "refractive index: B3LYP, of the electrons alone, at long wavelengths"], "in_general": "Perturbation theory gives the electronic permittivity and, except in most magnets, the Born charges. Where it can't take the ground state's functional, another stands in. Harmonic vibrations give the ions' part. Against measurements, r²SCAN's electronic permittivity was typically 5% off (HSE06's 2%), at worst 31% high or 66% low, and the top frequency 3%. Across 120 crystals, r²SCAN's static permittivity was typically 4% off below 20, and 21% above. Our DFT code gives the electrons' response and force constants. A repeat uses VASP. Our own scripts take slopes where runs give only forces or Berry phases, impose symmetry and sum rules, find the modes, and apply Gonze and Lee's formulas."}, "notes": ["Our DFT code calculated the response to a field and the vibrations at Γ by perturbation theory in B3LYP, for the relaxed crystal. The force constants come from a coarser k-mesh than usual, and are corrected by the change that r²SCAN shows between the two."], "values": {"electronic_permittivity": 3.21, "static_permittivity": 8.7, "refractive_index": 1.79, "birefringence": 0.069, "lowest_optical_vibration_at_Γ_in_cm⁻¹": 50, "highest_vibration_at_Γ_without_the_longitudinal_shift_in_cm⁻¹": 1006, "highest_vibration_at_Γ_with_the_longitudinal_shift_in_cm⁻¹": 1016}, "structure": {"cell": {"a": 7.058, "b": 8.512, "c": 10.043, "alpha": 99.52, "beta": 106.03, "gamma": 102.28}, "sites": [["Zn", "2i", 0.0322, 0.1235, 0.2833], ["Zn", "2i", 0.2491, 0.6901, 0.9102], ["Zn", "2i", 0.4637, 0.2752, 0.529], ["Mo", "2i", 0.016, 0.277, 0.6276], ["Mo", "2i", 0.3001, 0.4068, 0.1563], ["Mo", "2i", 0.4997, 0.0244, 0.2428], ["O", "2i", 0.0227, 0.1137, 0.7158], ["O", "2i", 0.0566, 0.2732, 0.1477], ["O", "2i", 0.1386, 0.2528, 0.4916], ["O", "2i", 0.1357, 0.4671, 0.7503], ["O", "2i", 0.2396, 0.7334, 0.4572], ["O", "2i", 0.248, 0.5535, 0.0607], ["O", "2i", 0.2654, 0.8583, 0.7704], ["O", "2i", 0.3415, 0.9054, 0.0772], ["O", "2i", 0.3609, 0.1499, 0.3219], ["O", "2i", 0.4474, 0.2973, 0.0844], ["O", "2i", 0.4417, 0.5087, 0.3362], ["O", "2i", 0.4387, 0.1096, 0.6499]], "relaxed_in": "B3LYP", "starting_structure": "a measured one from the Crystallography Open Database"}, "notes_on_the_results": {"notes": ["Electronic permittivity ε∞, with the ions held: principal values of 3.07, 3.22 and 3.32, with a mean of 3.21. Well below the gap and above the vibrations, the mean gives a refractive index of 1.790, and the birefringence is 0.069.", "Born charges in e, as means over directions, with their range over an element's sites: Zn +2.68 to +3.16, Mo +3.84 to +4.26, O −2.09 to −1.50.", "Static permittivity, with the ions free and the cell held: principal values of 7.55, 7.66 and 11.0, with a mean of 8.73. Of the 5.52 that the ions add to the mean, 1.14 comes from the vibration at 136 cm⁻¹ (kinetic energy 56% Zn, 29% O and 16% Mo) and 0.68 from that at 155 cm⁻¹ (48% O, 39% Zn and 14% Mo). The polar vibrations' mean frequency, weighted by what each adds and taken over inverse squares, is 174 cm⁻¹. That leaves out those under 87 cm⁻¹, which together add only 0.09.", "Optical vibrations at Γ, without the longitudinal shift, run from 50 to 1006 cm⁻¹, and number 105. The lowest one's kinetic energy is 44% Mo, 33% O and 23% Zn, and the highest one's 90% O. With the field that a long polar wave brings, the highest frequency in any direction is 1016 cm⁻¹."]}, "run_times": {"this_calculation": ["Our DFT code, B3LYP DFPT Γ-point phonons with their ground state (36 atoms, 8 k-points): 2.6 h on 32 vCPUs (AMD EPYC).", "Our DFT code, r²SCAN DFPT Γ-point phonons with their ground state, 2 runs (36 atoms): 74 s (8 k-points) and 1.8 min (24 k-points) on 16 vCPUs (AMD EPYC).", "Our DFT code, B3LYP single point (36 atoms, 6 k-points): 20 s on 16 vCPUs (AMD EPYC).", "Our DFT code, B3LYP DFPT permittivity and Born charges with their ground state (36 atoms, 6 k-points): 12 min on 16 vCPUs (AMD EPYC).", "Together these used 87 vCPU-hours."]}}